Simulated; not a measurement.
{"formula": "Cs2TeBr6", "space_group": "Fm-3m", "property": "relaxed structure and ground state", "method": {"name": "optB86b-vdW", "program": "VASP 6.6.1", "in_general": "The crystal is relaxed with density functional theory in VASP, a plane-wave PAW code, using optB86b-vdW, a nonlocal van der Waals functional, with spin. DFT starts from a learned potential's guess (PET-MAD or PET-OMat) where that lies near the starting structure, and from the starting structure too where the guess goes far. A few collinear magnetic orders are tried wherever a moment survives, and the relaxation keeps the starting symmetry unless such an order lowers it. All this is at 0 K, for perfectly ordered crystals, without zero-point energy, spin–orbit coupling or a Hubbard U. VASP gives the energies, forces and stresses, and our own optimiser moves the atoms and the cell, with the stress corrected for the finite cutoff."}, "values": {"volume_Å3_per_atom": 35.79, "density_g_per_cm3": 4.5, "formation_energy_eV_per_atom": -1.152, "band_gap_eV": 1.86, "least_direct_gap_eV": 2.14, "magnetic_order": "none"}, "structure": {"cell": {"a": 10.882}, "sites": [["Cs", "8c", 0.25, 0.25, 0.25], ["Te", "4a", 0, 0, 0], ["Br", "24e", 0.2512, 0, 0]], "relaxed_in": "optB86b-vdW", "starting_structure": "a measured one from the Crystallography Open Database", "before_relaxation": {"space_group": "Fm-3m", "cell": {"a": 10.873}, "sites": [["Cs", "8c", 0.25, 0.25, 0.25], ["Te", "4a", 0, 0, 0], ["Br", "24e", 0.2486, 0, 0]]}}, "measured": ["Measured at an unlisted temperature: a = 10.873 Å (Zeitschrift für Naturforschung B 42, 1273, 1987; COD 7222860). The relaxed volume is 0.2% larger. In the measured cell, the relaxed fractional coordinates put every atom within 0.03 Å of its measured place."], "notes_on_the_results": {"notes": ["Relaxed Cs₂TeBr₆: space group Fm-3m, 9 atoms in the primitive cell, 35.79 Å³ per atom, 4.50 g/cm³", "Neighbours: Cs has 12 Br at 3.85 Å [CsBr₁₂ cuboctahedron]. Te has 6 Br at 2.73 Å [TeBr₆ octahedron]. Br has 1 Te at 2.73 Å and 4 Cs at 3.85 Å.", "Formation energy: −1.152 eV per atom, from bcc Cs (space group Im-3m), trigonal Te (space group P3_121) and solid Br₂ (space group Cmce).", "Magnetism: no moments survive from a start with parallel spins.", "Band gap (optB86b-vdW): 1.86 eV, indirect, from W to L. The least direct gap is 2.14 eV, at L."]}, "run_times": {"this_calculation": ["VASP, optB86b-vdW single point (9 atoms, 16 k-points, spin-polarised, light settings): 54 s on 16 vCPUs (AMD EPYC).", "The learned potential PET-OMat, finite-difference Hessian to precondition DFT's relaxation, 2 runs (9 atoms): 12 s each on 4 vCPUs (AMD EPYC).", "VASP, optB86b-vdW relaxation, 2 runs (9 atoms): 84 s (4×4×4 k-mesh, 3 steps) and 2.9 min (16 k-points, 4 steps) on 16 vCPUs.", "VASP, optB86b-vdW single point with band energies (9 atoms, 3×3×3 k-mesh, bands at 33 k-points): 77 s on 16 vCPUs (AMD EPYC).", "Together these used 1.8 vCPU-hours."]}}